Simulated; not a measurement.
{"formula": "Pb2In(PO4)(P2O7)", "space_group": "P2_1/c", "property": "Bader charges", "method": {"name": "r²SCAN, with Bader's analysis of the density", "program": "our DFT code", "known_error": "In our tests on over 100 crystals, our DFT code's and VASP's mean charges of an element differed by 0.01 e in the median, and by about 0.3 e at most, in perchlorates, where our DFT code's match a calculation with all the electrons."}, "notes": ["Sites are numbered by element in the order of the structure's list, and are given only where an element's atoms differ by 0.05 e or more.", "A Bader charge is not an oxidation state: in a salt it's usually smaller, and in an alloy it also counts how the atoms share the space.", "Our own script averages the atoms' charges, and gives any maximum of the density on a bond between two like atoms of a non-metal or metalloid to those atoms.", "The values leave out spin–orbit coupling.", "The remaining notes are on the crystal's structure and ground state.", "The gap in r²SCAN is typically 20 to 30% too narrow, by our tests.", "With spin–orbit coupling a gap in r²SCAN is usually too narrow, so it needn't be nearer the real one than the gap without."], "caution": "The crystal's structure or ground state is in some doubt; see the notes after the results.", "structure": {"cell": {"a": 6.635, "b": 7.07, "c": 20.062, "beta": 99.7}, "sites": [["Pb", "4e", 0.1665, 0.0272, 0.268], ["Pb", "4e", 0.1719, 0.1226, 0.5755], ["In", "4e", 0.4479, 0.6299, 0.6213], ["P", "4e", 0.0675, 0.1399, 0.9096], ["P", "4e", 0.3154, 0.6957, 0.4543], ["P", "4e", 0.3191, 0.5317, 0.2262], ["O", "4e", 0.0196, 0.1897, 0.4494], ["O", "4e", 0.1282, 0.5411, 0.6261], ["O", "4e", 0.1742, 0.6689, 0.9114], ["O", "4e", 0.1827, 0.6801, 0.251], ["O", "4e", 0.1846, 0.5063, 0.4649], ["O", "4e", 0.1883, 0.1439, 0.7028], ["O", "4e", 0.2166, 0.1792, 0.8608], ["O", "4e", 0.3934, 0.7337, 0.0257], ["O", "4e", 0.4093, 0.5993, 0.163], ["O", "4e", 0.4931, 0.5164, 0.7203], ["O", "4e", 0.4942, 0.6354, 0.42]], "relaxed_in": "r²SCAN", "starting_structure": "a calculated one from the Materials Project"}, "values": {"mean_charges_e": {"Pb": 1.56, "In": 2.12, "P": 3.87, "O": -1.53}, "charges_of_unlike_sites_e": {"O1": -1.54, "O2": -1.52, "O3": -1.52, "O4": -1.53, "O5": -1.61, "O6": -1.52, "O7": -1.53, "O8": -1.51, "O9": -1.51, "O10": -1.52, "O11": -1.52}, "mean_basin_volumes_Å3": {"Pb": 21.9, "In": 11.3, "P": 2.8, "O": 15.3}}, "ground_state": {"method": "r²SCAN", "program": "our DFT code", "energy_above_hull_meV_per_atom": 0, "magnetic_order": "none"}, "notes_on_the_results": {"notes": ["The remaining notes are on the crystal's structure and ground state.", "The ground state's band edges weren't searched for again with spin–orbit coupling, so its gap with that may be too wide."]}, "run_times": {"this_property": ["Our DFT code, r²SCAN single point with Bader charges (68 atoms, 48 k-points): 83 s on 16 vCPUs (AMD EPYC)."]}}